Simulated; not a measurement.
{"formula": "C12H12Cl2N2O4S", "space_group": "P-1", "property": "effective masses", "method": {"name": "r²SCAN+rVV10 without spin–orbit coupling or phonons, as the bare bands' conductivity masses, averaged over each edge's carriers at 300 K", "program": "The DFT code and BoltzTraP2 26.3.1"}, "notes": ["A carrier's mass is the harmonic mean over directions.", "The distance to the next band is the least at one k-point, among the states within 0.1 eV of the edge.", "A density-of-states mass gives the effective density of states at 300 K, and can lie under the conductivity mass where a band isn't parabolic.", "Values are capped at 50 mₑ. A heavier mass is only rough, and the interpolation's noise can make it far too light.", "Coordinates of k are in the reciprocal axes of the conventional cell.", "The remaining notes are on the crystal's structure and ground state.", "In a crystal of molecules, the gap in r²SCAN+rVV10 was typically 35 to 45% narrower than by G₀W₀ in our tests."], "values": {"electron_mass_mₑ": 8.6, "electron_masses_by_direction_mₑ": {"at 21° from the normal to the bc plane": 4.2, "at 20° from b": 9.8, "normal to the ab plane": "over 50"}, "electron_density_of_states_mass_mₑ": 6.1, "effective_density_of_conduction_states_at_300_K_per_cm3": 3.7e+20, "conduction_bottom_at": "zone-boundary point k = (0, 0.5, 0)", "distance_to_the_next_conduction_band_eV": 0.01, "hole_mass_mₑ": 4.3, "hole_masses_by_direction_mₑ": {"at 16° from a": 2.0, "at 6° from the normal to the ab plane": 9.8, "at 15° from b": 13}, "hole_density_of_states_mass_mₑ": 5.4, "effective_density_of_valence_states_at_300_K_per_cm3": 3.1e+20, "valence_top_at": "Γ", "distance_to_the_next_valence_band_eV": 0.0}, "structure": {"cell": {"a": 6.501, "b": 7.792, "c": 13.286, "alpha": 82.43, "beta": 81.41, "gamma": 88.58}, "sites": [["C", "2i", 0.0262, 0.3258, 0.2867], ["C", "2i", 0.0475, 0.2975, 0.3897], ["C", "2i", 0.0881, 0.1296, 0.6031], ["C", "2i", 0.1018, 0.1153, 0.7069], ["C", "2i", 0.1865, 0.2822, 0.2123], ["C", "2i", 0.2305, 0.2247, 0.42], ["C", "2i", 0.251, 0.2002, 0.53], ["C", "2i", 0.2768, 0.1749, 0.7395], ["C", "2i", 0.3671, 0.2076, 0.242], ["C", "2i", 0.3891, 0.1793, 0.3452], ["C", "2i", 0.4291, 0.2561, 0.563], ["C", "2i", 0.4401, 0.2456, 0.6672], ["H", "2i", 0.0265, 0.9348, 0.2356], ["H", "2i", 0.0518, 0.9131, 0.4212], ["H", "2i", 0.0764, 0.6632, 0.5538], ["H", "2i", 0.0396, 0.252, 0.0882], ["H", "2i", 0.1374, 0.4529, 0.0869], ["H", "2i", 0.1412, 0.2374, 0.8785], ["H", "2i", 0.2545, 0.0389, 0.8842], ["H", "2i", 0.3016, 0.2873, 0.0593], ["H", "2i", 0.4043, 0.2196, 0.871], ["H", "2i", 0.4453, 0.6837, 0.4923], ["H", "2i", 0.4922, 0.1758, 0.1836], ["H", "2i", 0.4686, 0.8786, 0.6323], ["O", "2i", 0.0871, 0.6687, 0.0834], ["O", "2i", 0.2108, 0.8396, 0.9225], ["O", "2i", 0.2441, 0.9504, 0.0817], ["O", "2i", 0.4576, 0.7062, 0.0308], ["N", "2i", 0.1652, 0.3192, 0.1046], ["N", "2i", 0.2744, 0.1697, 0.8486], ["S", "2i", 0.2535, 0.7946, 0.0308], ["Cl", "2i", 0.2021, 0.586, 0.7483], ["Cl", "2i", 0.3494, 0.6666, 0.2933]], "relaxed_in": "r²SCAN+rVV10", "starting_structure": "a measured one from the Crystallography Open Database"}, "ground_state": {"method": "r²SCAN+rVV10", "program": "dft", "energy_above_hull_meV_per_atom": 223, "magnetic_order": "none"}, "notes_on_the_results": {"notes": ["Electrons, whose edge lies at the zone-boundary point k = (0, 0.5, 0): 4.22 mₑ at 21° from the normal to the bc plane, 9.77 at 20° from b and 120 normal to the ab plane, with a harmonic mean of 8.64. Their density-of-states mass, with all bands and valleys, is 6.05 mₑ. At the edge's own wavevector, the next band lies 0.17 eV higher. Among the states within 0.1 eV of the edge, that vertical distance falls to about 0.01 eV."], "on_the_method": {"known_error": "We have no test on crystals of molecules or on bands as narrow as its electrons' and holes', whose masses depend strongly on the functional, and whose real carriers often hop as small polarons."}}, "run_times": {"this_property": ["r²SCAN+rVV10 single point with band energies, 5 runs (66 atoms, 18 k-points): from 15 s (bands at 50 k-points) to 85 s (bands at 320 k-points) on 16 vCPUs, summing to 3.5 min.", "BoltzTraP2, band interpolation and Boltzmann transport (66 atoms, 11 bands, 573 irreducible k-points): 5 s on 4 vCPUs (AMD EPYC).", "Together these used 57 vCPU-minutes."]}}